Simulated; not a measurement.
{"formula": "Pd2HfSn", "space_group": "Fm-3m", "property": "band gap", "method": {"name": "HSE06, without phonons or spin–orbit coupling", "program": "dft", "known_error": "In our tests HSE06 closed several narrow gaps, of up to 0.3 eV, and an optical one of 0.75 eV. A zero can also be false where the real crystal has a lower symmetry."}, "structure": {"cell": {"a": 6.56}, "sites": [["Pd", "8c", 0.25, 0.25, 0.25], ["Hf", "4a", 0, 0, 0], ["Sn", "4b", 0.5, 0.5, 0.5]], "relaxed_in": "r²SCAN", "starting_structure": "a calculated one from the Materials Cloud three-dimensional crystals database, as copied in the data set Massive Atomic Diversity"}, "values": {"band_gap_eV": 0.0, "band_gap_with_spin_orbit_eV": null}, "ground_state": {"method": "r²SCAN", "program": "dft", "energy_above_hull_meV_per_atom": 59, "band_gap_eV": 0.0, "band_gap_with_spin_orbit_eV": 0.0, "magnetic_order": "none"}, "notes_on_the_results": {"notes": ["HSE06 with spin–orbit coupling wasn't run, since so plain a metal would have no gap with it either."]}, "run_times": {"this_property": ["HSE06 single point with band energies (4 atoms, 6×6×6 k-mesh, bands at 3 k-points): 26 s on 16 vCPUs (AMD EPYC)."]}}